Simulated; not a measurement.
{"formula": "V2OF5", "space_group": "P1", "property": "relaxed structure and formation energy", "method": {"name": "r²SCAN+U (U = 1 eV on V)", "program": "dft", "known_error": "On oxides and halides with a U in our tests, it missed measured formation enthalpies by 0.03 eV per atom and volumes by 1% on average. Its competing phases and elements may have used any of our builds. Put on one zero, their energies agreed within 0.13 meV per atom in nine of ten, but about one magnetic run in fifty ended in another state."}, "notes": ["The hull is built from a list of measured and predicted phases of these elements, in the same method. Most of those were relaxed by a learned potential and then loosely by DFT, which in a few left the potential's cell as it was.", "The energies of the metals with a U, and of O₂, F₂ and Cl₂, each have a shift that is fitted to measured formation enthalpies.", "In our tests on fluorides of Cr and Co, the method favoured the metal's higher valence by about 0.2 eV per metal atom, which bears on the energy above the hull.", "A label such as V1 counts that element's sites, in the structure's order.", "The formation energy is relative to V's fitted energy, O₂'s fitted energy and F₂'s fitted energy.", "In our tests on five chlorides and bromides, the gap in r²SCAN with a U was up to 1.5 eV too narrow. We have tested no fluoride, whose gap may be several eV too narrow.", "r²SCAN+U can choose the wrong magnetic order, or give one to a crystal that really has none."], "caution": "Some of these results are doubtful; see the notes after them.", "structure": {"cell": {"a": 5.074, "b": 5.117, "c": 5.288, "alpha": 90.78, "beta": 118.18, "gamma": 119.25}, "sites": [["V", "1a", 0, 0, 0], ["V", "1a", 0.0074, 0.4849, 0.4764], ["O", "1a", 0.0715, 0.3343, 0.2515], ["F", "1a", 0.1135, 0.2533, 0.7576], ["F", "1a", 0.4945, 0.1392, 0.2604], ["F", "1a", 0.4975, 0.8523, 0.7411], ["F", "1a", 0.8842, 0.7421, 0.2429], ["F", "1a", 0.9048, 0.6435, 0.7401]], "relaxed_in": "r²SCAN+U (U = 1 eV on V)", "before_relaxation": {"source": "a calculated one from the Materials Project", "space_group": "P1", "cell": {"a": 5.068, "b": 5.102, "c": 5.285, "alpha": 91.02, "beta": 118.15, "gamma": 119.01}, "sites": [["V", "1a", 0, 0, 0], ["V", "1a", 0.0045, 0.4809, 0.4748], ["O", "1a", 0.0658, 0.3195, 0.2438], ["F", "1a", 0.11, 0.2457, 0.7535], ["F", "1a", 0.4907, 0.1325, 0.2542], ["F", "1a", 0.4971, 0.8473, 0.7347], ["F", "1a", 0.8802, 0.7348, 0.2356], ["F", "1a", 0.9025, 0.6409, 0.7376]]}}, "values": {"formation_energy_eV_per_atom": -3.036, "energy_above_hull_meV_per_atom": 2, "band_gap_eV": 1.34, "gap_is_direct": false, "least_direct_gap_eV": 1.41, "density_g_per_cm3": 3.53, "volume_Å3_per_atom": 12.51, "magnetic_order": "ferromagnetic", "kind_of_order_is_decided_in_this_method": true, "net_moment_μB_per_formula_unit": 3.0, "dimensions_of_bonding": 3, "is_polar": true, "nearest_neighbours_Å": {"V–O": 1.64, "V–F": 1.91}, "neighbours": {"V1": "5 F (2 at 1.91, 2 at 1.93 and 1 at 1.97 Å) and 1 O at 1.92 Å [VF₅O octahedron]", "V2": "1 O at 1.64 Å and 5 F at 1.94 to 1.99 Å [VOF₅ octahedron, uneven bonds, angles 84 to 98°]", "O": "2 V at 1.64 and 1.92 Å (155° apart)", "F1, F2, F3, F4 and F5": "2 V at 1.91 to 1.99 Å (143 to 151° apart)"}, "shortest_distances_of_other_pairs_Å": {"V–V": 3.49}, "lowest_mixture_of_other_formulas": [{"formula": "V4OF11", "space_group": "C2", "share_of_atoms": 0.5, "formation_energy_eV_per_atom": -3.117, "structure_is_from": "the Materials Project"}, {"formula": "V4O3F9", "space_group": "P1", "share_of_atoms": 0.5, "formation_energy_eV_per_atom": -2.96, "structure_is_from": "the Materials Project"}], "energy_above_that_mixture_meV_per_atom": 2}, "notes_on_the_results": {"notes": ["DFT reaches this structure both by itself and after a learned potential has taken the relaxation's first steps. No distortion of lower symmetry was looked for, except any that an order of spins or orbitals brings, so the crystal may be unstable against one.", "Through its 1 O and 5 F, each V shares corners with 6 V (V–O/F–V 143 to 155°).", "Another structure of this formula, one from the Materials Project in space group P3_2, lies 4 meV per atom below the crystal, which counts as a tie, and has nearly the same volume.", "Occupations of the d shells' natural orbitals, out of 1 for each spin, with U = 1 eV on V: V1, majority 0.95, 0.94, 0.21 × 2, 0.13 and minority 0.19, 0.18, 0.09, 0.08, 0.07; V2, majority 0.98, 0.38, 0.35, 0.30, 0.19 and minority 0.28, 0.18 × 2, 0.17, 0.07.", "The electrons with a U may settle in several states, and this is the lowest that a search found in this cell.", "The band gap is indirect, from a point near k = (−0.38, 0.33, 0.42) to Γ. Both edges of the gap belong to the majority spin. The least direct gap within one spin lies at the zone-boundary point k = (0, 0.5, −0.5). Here k is in the reciprocal axes of the conventional cell."]}, "run_times": {"relaxation_and_ground_state": ["r²SCAN+U single point, 26 runs: from 4 s (8 atoms, 4×4×4 k-mesh, light settings) to 2.5 min (8 atoms, 384 k-points, spin-polarised) on 4 vCPUs, summing to 9.9 min.", "r²SCAN+U single point, 3 runs (16 atoms, 192 k-points, spin-polarised): 18 to 25 s each on 16 vCPUs, summing to 61 s.", "r²SCAN+U search for the lowest filling of the orbitals, 3 runs (8 atoms, 3×3×3 k-mesh, spin-polarised, light settings): 16 to 90 s each on 4 vCPUs (Intel Xeon), summing to 2.6 min.", "r²SCAN+U relaxation, 2 runs (8 atoms, spin-polarised): 36 s (4×4×4 k-mesh, 8 steps) and 72 s (108 k-points, 13 steps) on 4 vCPUs (Intel Xeon 6975P-C).", "r²SCAN+U relaxation (8 atoms, 392 k-points, spin-polarised, 3 steps): 5 s on one H100 GPU.", "r²SCAN+U relaxation, 5 runs (spin-polarised): from 13 s (8 atoms, 5×5×5 k-mesh, 6 steps) to 28 s (8 atoms, 384 k-points, 3 steps) on 16 vCPUs (AMD EPYC), summing to 93 s.", "r²SCAN+U single point with band energies (8 atoms, 384 k-points, bands at 261 k-points, spin-polarised): 16 s on 16 vCPUs (AMD EPYC).", "r²SCAN+U single point with band energies (8 atoms, 384 k-points, bands at 44 k-points, spin-polarised): 43 s on 4 vCPUs (Intel Xeon 6975P-C).", "Together these used 1.8 vCPU-hours and 5 s of an H100."]}}